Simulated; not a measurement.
{"formula": "Rb3ScF6", "space_group": "Fm-3m", "property": "large polarons", "method": {"name": "r²SCAN, by Fröhlich's model and Feynman's solution of it, from the band masses, the Born charges and the vibrations at Γ", "program": "dft", "known_error": "In our tests on six simple semiconductors and halides, the electrons' coupling lay within 20% of the value that follows from measurements in five (listed by Devreese, arXiv:cond-mat/0004497) and was half of it in CuCl (whose measured phonon we took from memory), and holes, edges of d or f bands and compounds of Pb, Bi or Po weren't tested."}, "notes": ["Masses are in electron masses, at the polar phonons' energy from each band edge, and α is the Fröhlich coupling. The model leaves out short-range forces, which can trap a carrier whatever its α.", "The remaining notes are on the crystal's structure and ground state.", "The gap of a halide in r²SCAN is typically 25 to 35% too narrow, by our tests."], "caution": "Some of these results are doubtful; see the notes after them.", "values": {"electron_frohlich_coupling": null, "electron_polaron_binding_meV": null, "electron_polaron_mass_m_e": null, "hole_frohlich_coupling": null, "hole_polaron_binding_meV": null, "hole_polaron_mass_m_e": null, "mean_longitudinal_polar_phonon_meV": null}, "structure": {"cell": {"a": 9.254}, "sites": [["Rb", "4a", 0, 0, 0], ["Rb", "8c", 0.25, 0.25, 0.25], ["Sc", "4b", 0.5, 0.5, 0.5], ["F", "24e", 0.2828, 0, 0]], "relaxed_in": "r²SCAN", "starting_structure": "a calculated one from the Open Quantum Materials Database"}, "ground_state": {"method": "r²SCAN", "program": "dft", "energy_above_hull_meV_per_atom": 30, "magnetic_order": "none"}, "notes_on_the_results": {"notes": ["A vibration at Γ is imaginary, at 90i cm⁻¹, so the crystal would distort. That vibration's kinetic energy is 100% F.", "ε∞ is 2.04. What follows is for the undistorted crystal, and leaves out any vibration that stays imaginary with the long wave's own field. By the others, 1/ε∞ − 1/ε₀, as a mean over directions, is 0.493. The longitudinal polar modes that screen most lie between 10 and 69 meV. One mean stands for them only roughly. Of all this, only ε∞ counts as a value.", "Electrons, at Γ: the conductivity mass is 0.53, and α uses ⟨√m⟩² = 0.53. Summed over the polar modes, α is 9.56, and with a mean phonon of 22 meV the length √(ħ/2mω) is 18.0 Å. The polaron is bound by 280 meV, and its mass is 46. The polaron's binding and mass are unsure, since so strongly coupled a carrier may well trap itself and hop, which a large polaron's model doesn't describe. None of these numbers for the electrons counts as a value, since the crystal would distort.", "Holes, at Γ: the conductivity mass is 9.3, and α uses ⟨√m⟩² = 11, over 3 bands. Summed over the polar modes, α is 43.99, and with a mean phonon of 22 meV the length √(ħ/2mω) is 3.9 Å. The polaron is bound by 4630 meV, and its mass is 1200000. With the band's anisotropy, the coupling is taken to add to the polaron's mass as α = 50.24 would in a round band. The bands' mixing, which is left out, would make the polaron heavier. By direction and band, the masses run from about 5.7 to 84 or more, so one mass stands for them only roughly. The polaron's binding and mass are unsure, since so strongly coupled a carrier may well trap itself and hop, which a large polaron's model doesn't describe. None of these numbers for the holes counts as a value, since the crystal would distort.", "The remaining notes are on the crystal's structure and ground state.", "The crystal lies 30 meV per atom above another structure of this formula, one built by analogy with a form of Na₃ScF₆, in space group P2_1/c."]}, "run_times": {"this_property": ["r²SCAN DFPT Γ-point phonons, permittivity and Born charges with their ground state (10 atoms, 4×4×4 k-mesh, further k-points of its own for the field's response): 17 s on 16 vCPUs (AMD EPYC).", "r²SCAN single point with band energies (10 atoms, 4×4×4 k-mesh, bands at 49 k-points): 11 s on 4 vCPUs (AMD EPYC).", "Together these used 5.3 vCPU-minutes."]}}